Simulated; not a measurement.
{"formula": "Rb2NaLuCl6", "space_group": "Fm-3m", "property": "band gap", "method": {"name": "HSE06, without phonons or spin–orbit coupling, but for the values that name the coupling", "program": "dft"}, "structure": {"cell": {"a": 10.439}, "sites": [["Rb", "8c", 0.25, 0.25, 0.25], ["Na", "4a", 0, 0, 0], ["Lu", "4b", 0.5, 0.5, 0.5], ["Cl", "24e", 0.2551, 0, 0]], "relaxed_in": "r²SCAN+rVV10", "starting_structure": "a calculated one from the Alexandria database"}, "values": {"band_gap_eV": 6.57, "gap_type": "direct", "valence_top_at": "Γ", "conduction_bottom_at": "Γ", "least_direct_gap_eV": 6.57, "band_gap_with_spin_orbit_eV": 6.52}, "ground_state": {"method": "r²SCAN+rVV10", "program": "dft", "energy_above_hull_meV_per_atom": 8, "band_gap_eV": 5.88, "magnetic_order": "none"}, "notes_on_the_results": {"notes": ["The gap with spin–orbit coupling is HSE06's, less the 0.05 eV that the coupling takes from the gap in r²SCAN on this structure.", "The remaining notes are on the crystal's structure and ground state.", "The crystal lies 8 meV per atom above another structure of this formula, one from our own calculations in space group I4/m."], "on_the_method": {"known_error": "In our tests on 19 halides to which it gave over 6 eV, HSE06 was 2 eV narrower than the measured gap on average."}}, "run_times": {"this_property": ["HSE06 single point with band energies (10 atoms, 16 k-points, bands at 2 k-points): 10 s on 16 vCPUs (Intel Xeon).", "r²SCAN single point, 2 runs (10 atoms): 8 s (3×3×3 k-mesh) and 13 s (5×5×5 k-mesh) on 4 vCPUs (Intel Xeon).", "r²SCAN single point with band energies, 2 runs (10 atoms, 3×3×3 k-mesh): 11 s (bands at 2 k-points) and 15 s (bands at 20 k-points) on 4 vCPUs (Intel Xeon).", "r²SCAN+SOC single point with band energies (10 atoms, 3×3×3 k-mesh, with a search for the band edges over many further k-points): 7 s on 16 vCPUs (Intel Xeon).", "Together these used 7.7 vCPU-minutes.", "Of these, the runs added for a study of the band edges with spin–orbit coupling (methods run: r²SCAN, r²SCAN+SOC) used 5.0 vCPU-minutes.", "A calculation may also rest on runs that weren't added for it."]}}